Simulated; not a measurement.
{"formula": "Cu2AuGe4", "space_group": "C2/m", "property": "orbital make-up of the electronic states", "method": {"name": "r²SCAN, with Löwdin's projections of the states", "program": "our DFT code", "known_error": "In our tests on 61 crystals, our DFT code and VASP agreed within 0.05 eV on a centre and 1 point on a share nine times in ten, but another choice of orbitals often changes a share by 10 to 60% of itself, and typically moves a centre by 0.1 eV, or by 0.3 for an early metal's d and 0.7 for a metal's p."}, "notes": ["Our DFT code projects the states on free atoms' orbitals, made orthogonal by Löwdin's method, and our own script averages over energy, so counts and shares are approximate.", "A shell's centre is the mean energy of the middle 80% of its filled states, over all its element's atoms, and its marks are the means around their 10% and 90% points. Its count includes its share of the bonds, so a formally empty shell has one too.", "Energies are from the Fermi level, and states are counted down to −12 eV, or −17 for Ge 4s and Ge 4p. A shell may have gaps between its marks, so its centre is a mean and needn't be a level. Weight in a distant band can pull a mark far out, and the centre too.", "Densities of states are of both spins, and are converged to about 5%, except beside narrow peaks and in dips. Those at the Fermi level are averaged over about 0.1 eV, so beside a steep edge they take in its tail.", "The rest of the states lies in shells that aren't named, such as most elements' outer s, or in no orbital, as between the atoms. Most metals' empty p shells aren't projected on, so their neighbours' counts and shares take in part of that weight.", "These states are calculated without spin–orbit coupling, which would split Au 5d."], "structure": {"cell": {"a": 6.942, "b": 4.016, "c": 8.873, "beta": 104.65}, "sites": [["Cu", "4i", 0.1003, 0, 0.3037], ["Au", "2a", 0, 0, 0], ["Ge", "4i", 0.1998, 0, 0.5947], ["Ge", "4i", 0.3886, 0, 0.1656]], "relaxed_in": "r²SCAN", "starting_structure": "a calculated one from the Alexandria database"}, "values": {"filled_shells": {"Cu 3d": {"electrons_per_atom": 9.7, "centre_eV": -3.97, "lower_mark_eV": -5.2, "upper_mark_eV": -2.8}, "Au 5d": {"electrons_per_atom": 9.5, "centre_eV": -5.32, "lower_mark_eV": -6.7, "upper_mark_eV": -3.5}, "Ge 4s": {"electrons_per_atom": 1.6, "centre_eV": -8.38, "lower_mark_eV": -11.4, "upper_mark_eV": -2.1}, "Ge 4p": {"electrons_per_atom": 2.7, "centre_eV": -3.85, "lower_mark_eV": -8.4, "upper_mark_eV": -0.7}}, "states_at_the_fermi_level_per_eV_per_atom": 0.36, "mean_states_per_eV_per_atom_in_ranges_from_the_fermi_level": {"−1.5 to 0 eV": 0.34, "−0.3 to 0 eV": 0.35, "0 to 0.3 eV": 0.36, "0 to 1.5 eV": 0.36}, "shares_at_the_fermi_level_percent": {"Ge 4p": 62, "Ge 4s": 15, "Cu 3d": 11, "Au 5d": 5, "the rest": 7}, "states_at_the_fermi_level_per_eV_per_atom_of_its_element": {"Cu 3d": 0.14, "Au 5d": 0.12, "Ge 4s": 0.094, "Ge 4p": 0.39}}, "ground_state": {"method": "r²SCAN", "program": "our DFT code", "energy_above_hull_meV_per_atom": 158, "magnetic_order": "none"}, "notes_on_the_results": {"notes": ["Within 1.5 eV of the Fermi level the density of states, per eV and atom and averaged over about 0.1 eV, is highest (0.42) at the lower end of that range. Within 1.5 eV of the Fermi level it is lowest (0.29) at +0.90 eV.", "The remaining notes are on the crystal's structure and ground state.", "The crystal's structure is within 0.1 Å of space group R-3m."]}, "run_times": {"this_property": ["Our DFT code, r²SCAN single point with density of states (7 atoms, 400 k-points, 2,888-point k-mesh for the density of states): 25 s on 16 vCPUs (AMD EPYC)."]}}